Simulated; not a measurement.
{"formula": "CrF4", "space_group": "C2/c", "property": "surface energy and band edges", "of": {"face": "(3 1 0)", "termination": "F, with F at 0.18 Å and 2 F at 0.51 Å beneath it as cut"}, "method": {"name": "r²SCAN+U+rVV10 (U = 1 eV on Cr) on a slab", "program": "dft", "known_error": "Magnets with a gap are untested, and on ten faces of other crystals ionisation energies were on average 0.8 eV too low in r²SCAN and 0.4 eV off in HSE06, and up to 1.7 and 1.1 too low. No slab in those tests had a U."}, "notes": ["The slab was started in the crystal's magnetic order, and no other was tried at the face.", "The band edges are the crystal's own, and leave out the face's states in the gap.", "Layers, chains or molecules can stay where the learned potential left them, with forces under the limit, so the outer atoms' moves are unsure.", "The moments are sizes, for each element's outermost atoms, however deep those lie. Each is within a sphere whose radius is about 0.4 of its atom's shortest bond, so a change in that bond at the face changes the value by that alone.", "The cut isn't flat, but goes round some atoms.", "The cut breaks 3.6 Cr–F (1.91 to 1.93 Å) bonds per nm², for the two new faces together.", "In the slab's middle, the orbitals that have a U started from the crystal's own filling. Near its faces they went on from a thinner slab's, which had started from that too. The free atoms were slightly shaken. The outer ions' other fillings weren't searched, and one may lie lower.", "The slab is bare and stoichiometric. A learned potential (PET-OMat) chose its cut and starting positions, from which r²SCAN+U+rVV10 relaxed it, with its middle held. A reconstruction may have been missed.", "The remaining notes are on the crystal's structure and ground state.", "In our tests on five chlorides and bromides, the gap in r²SCAN with a U was up to 1.5 eV too narrow. We have tested no fluoride, whose gap may be several eV too narrow.", "r²SCAN+U+rVV10 can choose the wrong magnetic order, or give one to a crystal that really has none."], "caution": "Some of these results are doubtful; see the notes after them.", "values": {"surface_energy_J_per_m2": 0.27, "ionisation_energy_eV": 9.35, "electron_affinity_eV": 8.03, "gap_at_face_eV": 0.43, "filled_surface_states_above_valence_top_eV": 0.88, "tensile_surface_stress_averaged_over_directions_N_per_m": -0.3, "outer_atoms_move_out_from_slab_middle_A": {"F": 0.35}, "moment_within_spheres_of_topmost_atoms_μB": {"Cr": 1.53}, "their_moment_within_spheres_in_the_crystal_μB": {"Cr": 1.55}}, "structure": {"cell": {"a": 14.182, "b": 9.485, "c": 7.118, "beta": 102.51}, "sites": [["Cr", "8f", 0.0028, 0.2398, 0.4971], ["Cr", "8f", 0.1913, 0.4978, 0.6156], ["F", "4e", 0, 0.3174, 0.25], ["F", "4e", 0, 0.8222, 0.25], ["F", "8f", 0.0664, 0.1008, 0.103], ["F", "8f", 0.0669, 0.4106, 0.6058], ["F", "8f", 0.109, 0.3503, -0.0011], ["F", "8f", 0.1143, 0.1683, 0.5101], ["F", "8f", 0.1855, 0.4298, 0.3617], ["F", "8f", 0.2098, 0.0976, 0.8906], ["F", "8f", 0.2443, 0.346, 0.7133]], "relaxed_in": "r²SCAN+U+rVV10 (U = 1 eV on Cr)", "starting_structure": "a measured one from the Crystallography Open Database", "slab": {"atoms": 200, "thickness_A": 20.7, "surface_cell": {"a": 7.12, "b": 15.9, "gamma": 84.5}}}, "ground_state": {"method": "r²SCAN+U+rVV10", "program": "dft", "energy_above_hull_meV_per_atom": 0, "magnetic_order": "antiferromagnetic"}, "notes_on_the_results": {"notes": ["Relaxing moves F atoms by up to 1.3 Å, so the values are of a face that has rearranged, and may no longer end as it was cut.", "A calculation of the band edges in HSE06 failed.", "Another cut of this face gives 0.16 J/m².", "The remaining notes are on the crystal's structure and ground state.", "Its volume ends 6% smaller than in the measured structure from which it began. The calculation leaves out thermal and zero-point expansion."]}, "run_times": {"this_property": ["The learned potential PET-OMat, first guess at the structure, which DFT may not use (40 atoms): 10 s on 4 vCPUs (Intel Xeon).", "The learned potential PET-OMat, screening and relaxations of candidate slabs, 5 runs: from 13 s (at most 96 atoms) to 22 min (at most 200 atoms, 10 faces) on 16 vCPUs (AMD EPYC), summing to 43 min.", "r²SCAN+U+rVV10 relaxation in a fixed cell, 10 runs (spin-polarised): from 79 s (40 atoms, 36 k-points, 6 steps) to 7.6 min (120 atoms, 6 k-points, cell with vacuum, 11 steps) on 16 vCPUs, summing to 37 min.", "r²SCAN+U+rVV10 relaxation in a fixed cell, 2 runs (200 atoms, spin-polarised, cell with vacuum): 9.5 min (6 k-points, 6 steps) and 13 min (8 k-points, 7 steps) on 32 vCPUs (AMD EPYC).", "r²SCAN+U+rVV10 single point, 16 runs (spin-polarised): from 22 s (40 atoms, 36 k-points) to 8.5 min (200 atoms, 8 k-points, cell with vacuum) on 16 vCPUs, summing to 35 min.", "r²SCAN+U+rVV10 single point with band energies, 5 runs (spin-polarised): from 17 s (40 atoms, 18 k-points, bands at 1 k-point) to 24 min (200 atoms, 6 k-points, bands at 17 k-points, cell with vacuum) on 16 vCPUs (AMD EPYC), summing to 56 min.", "HSE06 single point with band energies (40 atoms, 18 k-points, bands at 3 k-points, spin-polarised): 1.7 min on 32 vCPUs (AMD EPYC).", "HSE06 single point, 3 runs (spin-polarised, cell with vacuum): from 73 min (80 atoms, 4 k-points) to 90 min (120 atoms, 2 k-points) on 32 vCPUs (AMD EPYC), summing to 4.1 h.", "HSE06 single point, out of memory (120 atoms, 6 k-points, spin-polarised, cell with vacuum): 68 s on 16 vCPUs (AMD EPYC).", "Together these used 190 vCPU-hours.", "These runs were for 4 cuts of its faces together."]}}